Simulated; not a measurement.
{"formula": "In7SnBi2", "space_group": "P-1", "property": "relaxed structure and formation energy", "method": {"name": "r²SCAN+rVV10", "program": "dft"}, "notes": ["DFT took every step of the relaxation. No distortion of lower symmetry was looked for, except any that an order of spins or orbitals brings, so the crystal may be unstable against one.", "The values with spin–orbit coupling rest on a further run, with no atom moved. All the others leave it out.", "The hull is built from a list of measured and predicted phases of these elements, in the same method. Most of those were relaxed by a learned potential and then loosely by DFT, which in a few left the potential's cell as it was.", "Without spin–orbit coupling, which lowers free atoms of Tl, Pb, Bi and Po, the cohesive energy is too high.", "The states at the Fermi level are averaged over about 0.1 eV.", "A label such as In1 counts that element's sites, in the structure's order.", "The formation energy is relative to fcc In, grey Sn and rhombohedral Bi.", "Our list of phases has no other structure of this formula, so none was compared."], "caution": "Some of these results are doubtful; see the notes after them.", "structure": {"cell": {"a": 4.418, "b": 6.633, "c": 10.012, "alpha": 94.06, "beta": 76.34, "gamma": 78.18}, "sites": [["In", "1a", 0, 0, 0], ["In", "2i", 0.035, 0.5965, 0.8049], ["In", "2i", 0.4718, 0.1132, 0.2891], ["In", "2i", 0.5014, 0.2967, 0.9097], ["Sn", "1h", 0.5, 0.5, 0.5], ["Bi", "2i", 0.016, 0.1973, 0.6101]], "relaxed_in": "r²SCAN+rVV10", "before_relaxation": {"source": "a calculated one from the Alexandria database", "space_group": "P-1", "cell": {"a": 4.423, "b": 7.472, "c": 9.528, "alpha": 84.01, "beta": 77.43, "gamma": 75.7}, "sites": [["In", "1a", 0, 0, 0], ["In", "2i", 0.2121, 0.6744, 0.7881], ["In", "2i", 0.3167, 0.0785, 0.3592], ["In", "2i", 0.3976, 0.3067, 0.9536], ["Sn", "1h", 0.5, 0.5, 0.5], ["Bi", "2i", 0.0227, 0.2427, 0.6748]]}}, "values": {"formation_energy_eV_per_atom": 0.024, "energy_above_hull_meV_per_atom": 40, "cohesive_energy_eV_per_atom": 2.68, "band_gap_eV": 0.0, "states_at_fermi_level_per_eV_per_atom": 0.45, "unenhanced_sommerfeld_coefficient_mJ_per_K2_per_mol_of_atoms": 1.06, "density_g_per_cm3": 8.04, "volume_Å3_per_atom": 27.68, "magnetic_order": "none", "formation_energy_with_spin_orbit_eV_per_atom": 0.022, "band_gap_with_spin_orbit_eV": 0.0, "states_at_fermi_level_with_spin_orbit_per_eV_per_atom": 0.45, "dimensions_of_bonding": 3, "is_polar": false, "nearest_neighbours_Å": {"In–In": 2.99, "In–Bi": 3.14, "Sn–Bi": 3.17}, "neighbours": {"In1": "8 In at 2.99 to 3.27 Å [hexagonal bipyramid]", "In2": "6 In at 2.99 to 3.41 Å, 1 Sn at 3.19 Å and 1 Bi at 3.20 Å", "In3": "4 In (1 at 3.02, 1 at 3.19 and 2 at 3.22 Å), 3 Bi (1 at 3.14, 1 at 3.31 and 1 at 3.32 Å) and 1 Sn at 3.25 Å", "In4": "7 In at 2.99 to 3.41 Å and 1 Bi at 3.24 Å", "Sn": "4 Bi (2 at 3.17 and 2 at 3.28 Å) and 4 In (2 at 3.19 and 2 at 3.25 Å)", "Bi": "5 In at 3.14 to 3.32 Å, 2 Sn at 3.17 and 3.28 Å and 1 Bi at 3.35 Å"}, "lowest_mixture_of_other_formulas": [{"formula": "In", "share_of_atoms": 0.5}, {"formula": "InBi", "space_group": "F-43m", "share_of_atoms": 0.4, "formation_energy_eV_per_atom": -0.04, "structure_is_from": "the Materials Project"}, {"formula": "Sn", "share_of_atoms": 0.1}], "energy_above_that_mixture_meV_per_atom": 40}, "notes_on_the_results": {"notes": ["The crystal's relaxation moved far from the starting structure.", "Started from a learned potential's guess instead, DFT relaxes the crystal into another form, which isn't clearly lower.", "The InBi in the mixture lies 13 meV per atom below a measured form, which is in space group P4/nmm (COD 9008957).", "No moments survive from a start with parallel spins."], "on_the_method": {"known_error": "On compounds with a large volume per atom in our tests, it missed measured formation enthalpies by 0.06 eV per atom and volumes by 1.7% on average. Its competing phases and elements may have used any of our builds. Put on one zero, their energies agreed within 0.13 meV per atom in nine of ten, but about one magnetic run in fifty ended in another state."}}, "run_times": {"relaxation_and_ground_state": ["The learned potential PET-MAD, first guess at the structure, which DFT may not use (10 atoms): 18 s on 4 vCPUs (AMD EPYC).", "r²SCAN+rVV10 single point, 7 runs (10 atoms): from 6 s (120 k-points, light settings) to 18 s (352 k-points) on 16 vCPUs (AMD EPYC), summing to 75 s.", "r²SCAN+rVV10 relaxation, 7 runs (10 atoms): from 14 s (56 k-points, 6 steps) to 59 s (385 k-points, 6 steps) on 16 vCPUs (AMD EPYC), summing to 4.0 min.", "r²SCAN+rVV10 single point with band energies (10 atoms, 180 k-points, bands at 424 k-points): 25 s on 16 vCPUs (AMD EPYC).", "r²SCAN+rVV10 single point with density of states (10 atoms, 84 k-points, 672-point k-mesh for the density of states): 15 s on 16 vCPUs (AMD EPYC).", "r²SCAN+rVV10+SOC single point with density of states (10 atoms, 84 k-points, 672-point k-mesh for the density of states): 65 s on 16 vCPUs (AMD EPYC).", "Together these used 1.9 vCPU-hours."]}}